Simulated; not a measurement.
{"fragment": "N", "formula": "N", "covered_by": "F*, 12 in the cell, or 11.9 a nm²", "face": "Rh(111)", "about": "Part of a network of reactions for the thermal atomic layer deposition of Rh on itself. The slab was cut from the crystal at rev-vdW-DF2's lattice (a = 3.811 Å), and is 6.6 Å thick, with its lowest 50% of atoms held. In rev-vdW-DF2's tests of this slab with Cl, CO and an adatom, a finer k-mesh than the energies' moved an energy of adsorption by up to 0.01 eV (0.6%), a wider cell (where the site was the same) by 0.04 eV (2.1%), and more held layers by 0.06 eV (3.0%), where the percentages are of those energies' mean size. The clean slab has no moment in rev-vdW-DF2, but r²SCAN+rVV10 has a magnetic state that is 3 meV an atom lower, which isn't used.", "method": "Plane-wave PAW DFT in our DFT code. rev-vdW-DF2 made the structures and vibrations, from starts that learned potentials proposed, and r²SCAN+rVV10, optB88-vdW and RPBE are single points on those structures. optB88-vdW is close kin to rev-vdW-DF2, so their agreement shows little. RPBE has no dispersion, so it binds large fragments too weakly, to the slab and to each other. A star marks what is adsorbed. Energies are electronic, with no zero-point energy unless they say so. PET-MAD ran with D3 dispersion. The slab is Rh64, with its lowest 32 atoms held, in a cell of 1.01 nm² by 22.5 Å, with a dipole correction. Its k-mesh is 2×2 shifted for structures and 3×3 shifted for energies, which are extrapolated from a Gaussian smearing of 0.2 eV. Each energy had a search for lower electronic states. rev-vdW-DF2's also tested for a magnet, and the other methods have spin only where it found one. In a bond or a structure the slab's atoms are marked (s) and the layer's (l), and z is from the slab's highest atom under the layer alone. Atoms count as bonded within 1.22 times the sum of their covalent radii plus 0.1 Å, and hollows of different stacking aren't told apart. Wavenumbers are with the slab held still, so by the reduced mass the stretch of a bond to one of its atoms is too low, by up to about half where that atom is much the lighter. The layer is held still too, so the stretch of a heavy atom's bond to one of its light atoms can be several times too low. The layer's copies are spectators, and whatever the equation names is added to them. Every structure has that same count, which stay whole on the slab but are arranged anew, and its energy is taken against the layer alone, as its own search arranged it, which needn't be the lowest way. What is added can squeeze the spectators into the rest of a small cell, which can cost more than on a wide face at this coverage. Only a metal atom that is added, bare or in a complex, may bond to spectators, and not if one of its ligands is their like. Any other bond to one counts as another species, and so as another step. Whether such a layer would form, or last at a process's temperature, isn't tested here.", "the_layer_alone_in_rev-vdW-DF2": {"copies_by_their_bonds": {"F to 2 Rh": 6, "F to 1 Rh": 4, "F to 3 Rh": 2}}, "known_errors": ["Against 9 binding energies of H, O and small molecules on Ru, Rh and Ir, derived from measurements, the mean absolute error was 0.33 eV (29% of the mean size) in rev-vdW-DF2, 0.49 (43%) in r²SCAN+rVV10, 0.33 (29%) in optB88-vdW and 0.29 (25%) in RPBE. In rev-vdW-DF2, all of them were too strong. RPBE's error is mostly that of NH₃ and two alkanes, which it binds too weakly or not at all. In rev-vdW-DF2, 7 differences between them of over 0.2 eV (0.61 on average) were 25% off, and 100% had the right sign. So rev-vdW-DF2 missed our pass mark (0.2 eV and 25%, with differences under 50% off and 85% right in sign). Trends between faces are barely tested. No measured case had a halogen, a precursor or a large ligand, or was on Mo or a compound.", "That check is of clean faces. Among spectators only two values were checked, water's binding among O on Ru and CO's barrier to burning among O on Rh (with 0.44 of a layer, against the measured 0.5), and the mean absolute error was 0.18 eV (20% of the mean size) in rev-vdW-DF2, 0.33 (37%) in r²SCAN+rVV10, 0.18 (21%) in optB88-vdW and 0.27 (30%) in RPBE. These are too few for a pass.", "A lower arrangement may exist. A fragment that is no step's reactant has seldom had such a start.", "Of 161 random states and tops on covered faces, a search twice as long from another seed found one lower by over 0.1 eV for 29 (18%), by 1.12 eV at most, and only a higher one for 25. It found one for 1 of the 2 that had none.", "In 14 random cases with no spin in the narrower cells, VASP's r²SCAN+rVV10 gave the saddles' heights over their two ends within 0.008 eV of this program's on average (1.0% of their mean size), and 0.04 eV at worst."], "search": "The learned potential PET-MAD relaxed 56 starts, and then 48 changes to the lowest. Another learned potential relaxed the lowest again. DFT relaxed 4 of the proposed structures.", "reaction": "NH3(g) → N* + 1.5 H2(g)", "its_energy_eV": {"covered": {"rev-vdW-DF2": 1.2, "r²SCAN+rVV10": 1.39, "optB88-vdW": 1.25, "RPBE": 1.69, "range": "0.49 eV, 35% of their mean size (0.19 eV without RPBE)", "signs": "agree"}, "clean": {"rev-vdW-DF2": 0.35, "r²SCAN+rVV10": 0.34, "optB88-vdW": 0.36, "RPBE": 0.77}}, "rise_from_the_clean_face_eV": {"rev-vdW-DF2": 0.85, "r²SCAN+rVV10": 1.05, "optB88-vdW": 0.89, "RPBE": 0.92, "range": "0.20 eV, 22% of their mean size (0.20 eV without RPBE)", "signs": "agree"}, "in_rev-vdW-DF2": {"bonded": "N to 3 Rh", "bonded_on_the_clean_face": "N to 3 Rh", "bonds_to_the_slab_Å": {"N1–Rh(s)": [1.88, 1.88, 1.89]}, "bader_charge_e": -0.52, "work_function_eV": {"the_layer_alone": 8.14, "with_it": 8.34}, "wavenumbers_cm-1": "492 503 548", "to_the_nearest_spectators_Å": ["N1–F(l) 3.04", "N1–F(l) 3.04", "N1–F(l) 3.06"], "structure_Å": "N1 0.00 0.00 1.02; Rh(s) -1.37 -0.79 0.00; Rh(s) 1.38 -0.80 0.00; Rh(s) 0.00 1.58 0.00; F(l) 0.08 3.00 1.55; F(l) -2.54 -1.58 1.55; F(l) 0.02 -2.95 1.84"}, "run_times": ["a search for a fragment's layers with the learned potential PET-MAD (88 atoms): 1,709 s on 16 vCPUs (AMD EPYC).", "anneals by molecular dynamics, and relaxations with a learned potential, and not DFT (76 atoms): 104 s on one shared H100.", "relaxations with a learned potential, and not DFT, 2 runs (76 to 77 atoms): 1 to 2 s each on one shared H100.", "rev-vdW-DF2 relaxation of a slab in our DFT code, 8 runs (76 to 77 atoms): 47 to 808 s each on 16 vCPUs (AMD EPYC, Intel Xeon).", "rev-vdW-DF2 single point on a slab in our DFT code, with a search for lower electronic states, 3 runs (76 to 77 atoms): 21 to 303 s each on 16 vCPUs (AMD EPYC).", "a search for a fragment's poses with the learned potential PET-MAD (65 atoms): 45 s on 16 vCPUs (AMD EPYC).", "a search for a fragment's poses among spectators with the learned potential PET-MAD (77 atoms): 229 s on 16 vCPUs (Intel Xeon).", "r²SCAN+rVV10 single point on a slab in our DFT code, with a search for lower electronic states, 2 runs (76 to 77 atoms): 120 to 139 s each on 16 vCPUs (AMD EPYC).", "optB88-vdW single point on a slab in our DFT code, with a search for lower electronic states, 2 runs (76 to 77 atoms): 36 to 93 s each on 16 vCPUs (AMD EPYC, Intel Xeon).", "RPBE single point on a slab in our DFT code, with a search for lower electronic states, 2 runs (76 to 77 atoms): 35 to 161 s each on 16 vCPUs (AMD EPYC, Intel Xeon).", "rev-vdW-DF2 force constants of an adsorbate by finite differences in our DFT code (77 atoms): 93 s on 16 vCPUs (AMD EPYC)."]}